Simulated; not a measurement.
{"formula": "CsMnTe2", "space_group": "C2/m", "property": "effective masses", "method": {"name": "r²SCAN+rVV10 without spin–orbit coupling or phonons, as the bare bands' conductivity masses, averaged over each edge's carriers at 300 K", "program": "The DFT code and BoltzTraP2 26.3.1", "known_error": "We have no test on magnets, whose masses depend strongly on the functional."}, "notes": ["A carrier's mass is the harmonic mean over directions.", "The distance to the next band is the least at one k-point, among the states within 0.1 eV of the edge.", "Spin–orbit coupling on its heavy atoms can change the masses markedly.", "The moments are held in their order, which a real crystal may have lost at 300 K. Another order, even of nearly the same energy, can halve or double a heavy mass.", "Coordinates of k are in the reciprocal axes of the conventional cell.", "The remaining notes are on the crystal's structure and ground state.", "r²SCAN+rVV10 can choose the wrong magnetic order, or give one to a crystal that really has none."], "caution": "Some of these results are doubtful; see the notes after them.", "values": {"electron_mass_mₑ": 1.2, "electron_masses_by_direction_mₑ": {"along b": 0.44, "at 23° from [10−1]": 5.3, "at 30° from [101]": 13}, "electron_density_of_states_mass_mₑ": 4.9, "effective_density_of_conduction_states_at_300_K_per_cm3": 2.7e+20, "conduction_bottom_at": "near k = (0.97, 0.24, −0.5)", "distance_to_the_next_conduction_band_of_its_spin_eV": 1.21, "hole_mass_mₑ": 0.72, "hole_masses_by_direction_mₑ": {"at 20° from c": 0.34, "along b": 1.2, "at 19° from [101]": 2.3}, "hole_density_of_states_mass_mₑ": 0.98, "effective_density_of_valence_states_at_300_K_per_cm3": 2.4e+19, "valence_top_at": "Γ", "distance_to_the_next_valence_band_of_its_spin_eV": 0.28}, "structure": {"cell": {"a": 20.655, "b": 3.93, "c": 7.182, "beta": 109.32}, "sites": [["Cs", "4i", 0.0841, 0, 0.3357], ["Mn", "4i", 0.1789, 0, 0.8822], ["Te", "4i", 0.2638, 0, 0.2728], ["Te", "4i", 0.4136, 0, 0.1362]], "relaxed_in": "r²SCAN+rVV10", "starting_structure": "a calculated one from the Alexandria database"}, "ground_state": {"method": "r²SCAN+rVV10", "program": "dft", "energy_above_hull_meV_per_atom": 51, "magnetic_order": "antiferromagnetic"}, "notes_on_the_results": {"notes": ["The real crystal may be a metal, without these band edges.", "The remaining notes are on the crystal's structure and ground state.", "The crystal's relaxation began in space group P-1 with 8 atoms in the primitive cell, and ended within 0.03 Å of the higher symmetry of space group C2/m.", "Learned potentials relaxed some other structures of this formula and put them higher, and DFT didn't calculate them, so one may still be lower.", "Against the structure on which the magnetic orders were first compared, the lowest one's relaxation strains the crystal by up to 2.4% and shifts atoms by up to 0.08 Å.", "Calculated moments can open a gap as narrow as this crystal's in one that is really a metal, as r²SCAN's do in TaSe₂, though a real gap may also be wider."]}, "run_times": {"this_property": ["r²SCAN+rVV10 single point with band energies, 6 runs (8 atoms, 192 k-points, spin-polarised): from 19 s (bands at 1 k-point) to 2.3 min (bands at 296 k-points) on 16 vCPUs, summing to 7.6 min.", "BoltzTraP2, band interpolation and Boltzmann transport (8 atoms, 6 bands, 641 irreducible k-points): 12 s on 4 vCPUs (AMD EPYC).", "Together these used 2.0 vCPU-hours."]}}